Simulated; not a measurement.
{"formula": "Mg4Ta2O9", "space_group": "P-3c1", "property": "the optical frequencies, with the atoms that move in each", "method": {"name": "lattice dynamics at Γ, starting from the crystal as relaxed in SCAN", "program": "VASP 6.6.1", "run_in": "SCAN", "as_run": ["VASP calculated the vibrations at Γ from displacements in SCAN, for the relaxed crystal."], "in_general": "The harmonic frequencies at the zone centre of the primitive cell are calculated in the ground state's own method and magnetic order, for a metal or an insulator. They leave out the longitudinal shift, anharmonicity and the rest of the zone, so they can't show that a crystal is stable. Against 15 or more crystals' measurements, r²SCAN's and HSE06's highest frequency was typically 2 or 3% off, more if soft. Our DFT code gives the force constants, or VASP the forces on displaced atoms, from which our own scripts take them. The scripts impose the crystal's symmetry and the acoustic sum rule, and find the modes."}, "notes": ["VASP calculated the vibrations at Γ from displacements in SCAN, for the relaxed crystal."], "structure": {"cell": {"a": 5.135, "c": 13.973}, "sites": [["Mg", "4d", "1/3", "2/3", 0.0162], ["Mg", "4d", "1/3", "2/3", 0.3095], ["Ta", "4c", 0, 0, 0.1425], ["O", "6f", 0.289, 0, 0.25], ["O", "12g", 0.0289, 0.3469, 0.9156]], "relaxed_in": "SCAN", "starting_structure": "a measured one from the Crystallography Open Database"}, "values": {"lowest_optical_vibration_at_Γ_in_cm⁻¹": 76, "highest_vibration_at_Γ_without_the_longitudinal_shift_in_cm⁻¹": 829}, "notes_on_the_results": {"notes": ["Optical vibrations at Γ in cm⁻¹, each with the element that has the largest share of its kinetic energy: 76 (×2, 72% Ta), 84 (×2, 66% Ta), 117 (×2, 89% Ta), 122 (85% Ta), 190 (69% Ta), 196 (59% Mg), 200 (62% Ta), 217 (62% Mg), 219 (×2, 56% O), 222 (88% Mg), 239 (×2, 47% Mg), 255 (62% Mg), 258 (×2, 89% O), 266 (×2, 86% O), 283 (85% Mg), 295 (75% O), 304 (×2, 61% O), 309 (×2, 54% Mg), 312 (×2, 51% Mg), 322 (×2, 50% Mg), 329 (85% Mg), 330 (×2, 57% O), 334 (67% Mg), 341 (×2, 58% O), 356 (69% Mg), 366 (×2, 82% Mg), 366 (×2, 79% Mg), 370 (87% O), 380 (85% O), 386 (×2, 69% Mg), 388 (×2, 80% O), 396 (97% O), 402 (80% O), 407 (×2, 57% O), 418 (83% O), 423 (×2, 77% O), 425 (×2, 68% O), 438 (×2, 79% O), 441 (98% O), 461 (95% O), 474 (97% O), 484 (×2, 95% O), 486 (×2, 95% O), 519 (66% O), 587 (×2, 95% O), 587 (×2, 96% O), 622 (79% O), 632 (×2, 94% O), 635 (×2, 93% O), 638 (97% O), 645 (94% O), 684 (×2, 95% O), 686 (×2, 94% O), 704 (86% O), 775 (99% O), 823 (93% O), 826 (96% O), 829 (97% O). In a polar crystal these are the transverse frequencies.", "Each element's frequency in cm⁻¹, if one of its atoms moved in every primitive cell, all in step, with the other atoms held, as a root mean square over sites and directions: Mg 340, Ta 233 and O 501. The root mean square of all the frequencies at Γ, with the three acoustic ones as zero, is 434 cm⁻¹."]}, "run_times": {"this_calculation": ["VASP, SCAN forces in one displaced cell for Γ phonons, 16 runs (30 atoms, 36 k-points): 2.2 to 5.7 min each on 16 vCPUs, summing to 65 min."]}}